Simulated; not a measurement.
{"formula": "LaInIrO6", "space_group": "P-31c", "property": "band gap and magnetic moments under pressure", "method": {"name": "r²SCAN, from cells of slightly less and more volume with the shape and atoms relaxed, at 0 K", "program": "dft", "known_error": "In our tests of r²SCAN on nine mostly stiff crystals without moments, the gap's dE/d ln V was on average 1.0 eV from the measured one and its dE/dP 7 meV per GPa, though a soft crystal's error per GPa can be many times that, and those tests say nothing of a magnet's slopes."}, "notes": ["The slopes leave out spin–orbit coupling, which can change them.", "The remaining notes are on the crystal's structure and ground state.", "The magnetic orders were compared without spin–orbit coupling, which is strong on Ir, and can change which is lowest.", "r²SCAN can choose the wrong magnetic order, or give one to a crystal that really has none."], "caution": "Some of these results are doubtful; see the notes after them.", "structure": {"cell": {"a": 5.408, "c": 10.142}, "sites": [["La", "2b", 0, 0, 0], ["In", "2c", "1/3", "2/3", 0.25], ["Ir", "2d", "2/3", "1/3", 0.25], ["O", "12i", 0.0323, 0.3807, 0.6421]], "relaxed_in": "r²SCAN", "starting_structure": "a calculated one from the Alexandria database"}, "values": {"gap_slope_with_pressure_meV_per_GPa": -2.6, "gap_slope_with_log_volume_eV": 0.33, "least_direct_gap_slope_with_log_volume_eV": 0.36, "log_moment_slope_with_log_volume": 0.11, "hydrostatic_bulk_modulus_GPa": 124}, "ground_state": {"method": "r²SCAN", "program": "dft", "energy_above_hull_meV_per_atom": 42, "band_gap_eV": 0.68, "band_gap_with_spin_orbit_eV": 0.61, "magnetic_order": "antiferromagnetic", "kind_of_order_is_decided_in_this_method": false}, "notes_on_the_results": {"notes": ["With 2% less and more volume (steps of 0.02 in ln V), and the shape and atoms relaxed, in the same magnetic order, the pressure changes by +2.56 and −2.40 GPa, which is a bulk modulus of 124 GPa. Each 1% of volume changes a by 0.17% and c by 0.67%.", "The r²SCAN gap changes by −6 meV when squeezed and by +7 meV when stretched, so dE/d ln V is 0.33 eV and dE/dP is −2.6 meV per GPa.", "The least direct gap changes by −9 meV when squeezed and by +5 meV when stretched, so its dE/d ln V is 0.36 eV and its dE/dP is −2.9 meV per GPa. The two sides differ, so that slope is rough.", "The integral of the spin density's size, which is 0.32 μB per atom, changes by −0.24% when squeezed and by +0.22% when stretched, so d ln m/d ln V is 0.11.", "A slope of under 1 eV in the volume is within the method's error, so even its sign is unsure.", "The remaining notes are on the crystal's structure and ground state.", "The magnetic order is undecided, since the states that were compared may fill their orbitals differently.", "Without a U, the gap in r²SCAN of a compound with moments on an open d shell can be several times too narrow."]}, "run_times": {"this_property": ["r²SCAN relaxation in a fixed cell, 7 runs (36 atoms, 84 k-points, spin-polarised): from 38 s (1 step) to 82 s (6 steps) on 16 vCPUs (AMD EPYC), summing to 7.2 min.", "r²SCAN single point with band energies, 3 runs (36 atoms, 84 k-points, spin-polarised): from 66 s (bands at 58 k-points) to 87 s (bands at 74 k-points) on 16 vCPUs (AMD EPYC), summing to 3.7 min.", "Together these used 2.9 vCPU-hours."]}}